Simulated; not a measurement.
{"material": "amorphous Si₉₂H₈ at 2.207 g/cm³", "nominal_atomic_percent": {"H": 8.0, "Si": 92.0}, "how_its_cells_were_made": "Learned potentials (NEPs) cooled 6 melts of about 105 atoms (starting temperature 2200 to 2500 K) at 5.3 to 340 K/ps, at the stated density. Of several coolings of each, the amorphous one of lowest energy was annealed by the learned potential PET-MAD. The amorphous ones were 5 from NEP89 and 1 from the NEP fitted to PBEsol. VASP, in r²SCAN+rVV10 without spin, then relaxed each glass's atoms at 0 K. Springs hindered gas molecules from forming while it was hot. The density is an input. So fast a quench leaves far more dangling bonds than a real film has, and the composition may really crystallise or unmix.", "cell": "Number 2 of 6. One cell's values scatter about the glass's.", "atoms_in_the_cell": {"H": 8, "Si": 95}, "structure": {"method": "A learned potential's quench, last relaxed in r²SCAN+rVV10 by our DFT code.", "cubic_cell_side_angstrom": 12.628, "positions_angstrom": {"H": [[0.89, 7.81, 1.79], [6.87, 5.75, 2.24], [7.86, 6.47, 6.35], [6.08, 9.42, 10.49], [3.99, 8.89, 6.68], [9.12, 9.65, 0.01], [8.76, 6.63, 3.13], [6.92, 4.81, 4.3]], "Si": [[10.21, 3.69, 2.94], [0.43, 11.83, 4.14], [0.98, 4.36, 6.37], [3.21, 10.69, 11.51], [5.04, 6.78, 5.94], [4.01, 3.7, 4.13], [8.74, 11.1, 0.1], [10.95, 1.33, 6.94], [7.24, 4.82, 1.12], [8.04, 4.27, 8.84], [10.45, 5.05, 4.78], [9.58, 4.69, 0.91], [2.34, 10.98, 5.27], [6.73, 2.6, 1.68], [0.91, 6.6, 5.57], [10.54, 6.74, 7.85], [0.67, 5.02, 2.35], [1.83, 10.75, 7.56], [7.48, 1.85, 5.49], [7.96, 0.83, 9.42], [8.54, 2.13, 3.32], [12.04, 6.51, 3.77], [4.96, 2.38, 8.23], [12.53, 6.42, 11.09], [7.6, 9.98, 5.13], [11.47, 4.33, 10.47], [8.89, 7.83, 2.24], [6.06, 2.47, 12.04], [9.31, 6.94, 0.13], [11.68, 1.22, 0.27], [12.05, 10.05, 10.53], [10.74, 8.03, 11.16], [7.39, 11.67, 3.56], [0.68, 3.09, 9.84], [12.48, 9.74, 8.16], [1.52, 1.21, 0.0], [1.47, 6.68, 9.34], [1.97, 4.51, 8.52], [8.62, 0.63, 7.16], [3.78, 9.57, 8.01], [7.29, 6.4, 9.59], [5.79, 8.63, 4.56], [10.14, 3.04, 11.94], [3.47, 9.44, 1.81], [6.7, 10.87, 1.45], [5.3, 11.35, 7.74], [11.45, 12.4, 10.75], [4.78, 9.0, 11.13], [4.36, 11.55, 0.89], [7.06, 6.45, 11.99], [4.23, 4.06, 11.67], [7.54, 11.07, 7.17], [3.64, 7.79, 9.48], [0.13, 7.51, 7.61], [12.13, 10.47, 2.39], [1.3, 5.51, 0.13], [12.33, 2.8, 2.32], [3.0, 0.77, 1.85], [9.18, 11.77, 10.44], [4.78, 0.52, 11.51], [11.09, 12.21, 5.39], [6.61, 8.61, 2.24], [9.19, 7.9, 9.34], [5.19, 7.75, 0.48], [1.33, 9.32, 11.63], [11.32, 3.65, 6.52], [5.8, 0.56, 4.43], [1.19, 9.2, 1.3], [10.88, 8.61, 3.27], [3.54, 9.29, 4.14], [5.68, 0.39, 9.35], [1.23, 1.33, 3.49], [5.19, 6.43, 8.4], [10.34, 4.54, 8.46], [3.67, 5.89, 0.58], [6.68, 3.42, 7.02], [9.04, 10.16, 8.67], [12.33, 1.05, 8.93], [3.0, 5.4, 2.87], [4.19, 12.34, 5.89], [4.23, 4.38, 9.23], [10.56, 12.03, 1.44], [2.59, 0.2, 10.76], [1.94, 3.36, 11.83], [10.64, 10.36, 6.88], [2.2, 2.7, 5.24], [3.03, 7.04, 4.67], [9.7, 8.92, 5.26], [8.05, 2.76, 10.68], [4.8, 1.98, 2.81], [5.81, 4.71, 5.3], [9.55, 0.01, 3.49], [3.2, 1.5, 6.98], [9.28, 6.72, 5.92], [1.86, 0.27, 8.49]]}}, "density": {"method": "It's an input.", "g_per_cm3": 2.21}, "pressure": {"method": "The static pressure at that density, in r²SCAN+rVV10 by our DFT code.", "known_error": "It was within 1.5 GPa of VASP's in 19 films. It depends on the quench, and isn't a prediction of a deposited film's stress.", "gpa": -1.6}, "thermal_conductivity": {"method": "Calculated by the harmonic theory of Allen and Feldman, in r²SCAN+rVV10 without spin, by our plane-wave PAW DFT code. That relaxed the cell's atoms again at its volume, to 0.003 eV/Å, and found its force constants by perturbation theory, at 500 eV and the k-point (¼, ¼, ¼). They were interpolated to 4×4×4 wavevectors. The long-ranged forces of the Born charges are left out in this cell, where the filled and empty levels at that k-point, which may be a defect's, lie within 0.5 eV, and the levels there are smeared by 0.05 eV. A mode's diffusivity sums its couplings to the others by the heat flux, and we gave that sum's delta function a Gaussian's standard deviation of 1.1 meV, which is four spacings of the lower half of the modes. The modes have Bose–Einstein statistics, and the structure is frozen at every temperature. Anharmonicity, the long free paths of sound waves, any electrons' heat and a film's interfaces are left out.", "known_error": "It failed its check, and can read far too low. For 17 films of silicon nitride, silicon and carbon at room temperature, it gave a median 0.7 of the measured value, and 0.4 to 1.0 for eight in ten. It told them apart no better than one constant does. Hydrogenated silicon came out at a third of the measured value, and a bulk diamond-like carbon at under a tenth. Three carbon films read 0.8 to 1.5 at room temperature, and 0.4 to 0.9 at 100 K.", "cautions": ["Some of these results are doubtful; see the notes after them."], "at_300_k_w_per_m_k": 0.761, "along_x_y_and_z_at_300_k_w_per_m_k": [0.806, 0.706, 0.772], "by_temperature_w_per_m_k": {"100 K": 0.464, "150 K": 0.607, "200 K": 0.687, "250 K": 0.733, "300 K": 0.761, "400 K": 0.793, "500 K": 0.808, "600 K": 0.817}, "notes_on_the_results": {"cautions": ["In this cell, halving or doubling the Gaussian changes the value at 300 K by 12%.", "In this cell, halving or doubling the Gaussian changes the value at 100 K by 18%."]}}, "run_times": ["r²SCAN+rVV10 relaxation, perturbation theory and Allen–Feldman sums in our DFT code (103 atoms): 1,487 s on 16 vCPUs (AMD EPYC)."]}